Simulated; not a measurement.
{"formula": "ZrCo3B", "space_group": "Pm-3m", "property": "optical response and colour of a metal", "method": {"name": "r²SCAN", "program": "dft", "known_error": "In our tests on 21 metals, its reflectance near 633 nm missed the measured one by 4 percentage points in the median, but by 19 to 28 in copper, TiN and AuAl₂, and in an earlier test by 38 in VN."}, "notes": ["The spectrum is that of independent particles, without local fields or spin–orbit coupling. The free electrons' damping isn't calculated, but taken as 0.1 eV. The transitions between bands are smeared by 0.1 eV, and their lifetimes, which would smooth peaks and dips, are left out.", "A reflectance is a flat surface's at normal incidence, and the colour is that of its mirror reflection in daylight. They and ε are means over polarisations. The film is free-standing and has that mean ε, and the sunlight is AM1.5G. The sphere is far smaller than the wavelength, and a value for a range is a mean over photon energy. The dip is the lowest clear local minimum from 390 to 750 nm, and its place is only rough.", "These are the figures of the magnetic order that is given, and can change much with that order. The plasma energy and colour can be far off if the moments are false. Its magnetic order, with its orbitals, has less symmetry than the structure, and so adds to any difference between polarisations. Domains, or warmth, would average that part out.", "The lowest plasmon is taken as the first energy at which ε₁ rises through zero with an ε₂ under 2, or under 5 if that zero is sharp. The strongest peak of energy loss can lie far higher. Over 8 eV ε₁ often grazes zero, so the plasmon can be many eV wide, and another zero could have counted. Its energy hasn't been tested against measurement.", "The remaining notes are on the crystal's structure and ground state.", "r²SCAN puts the magnetic metals Cr, Fe and Co too low in energy beside many of their compounds, so one that has been made can seem unstable, most of all where that element is among its competing phases.", "r²SCAN can give a metal moments that are too large, or that the real one lacks, and can choose the wrong order."], "caution": "The crystal's structure or ground state is in some doubt; see the notes after the results.", "structure": {"cell": {"a": 3.863}, "sites": [["Zr", "1a", 0, 0, 0], ["Co", "3c", 0, 0.5, 0.5], ["B", "1b", 0.5, 0.5, 0.5]], "relaxed_in": "r²SCAN", "starting_structure": "a calculated one from the Alexandria database"}, "values": {"unscreened_plasma_energy_of_free_electrons_eV": 1.59, "polarisation_of_plasmon_and_onset": "in the direction in which the crystal conducts best", "lowest_plasmon_eV": 15.16, "interband_onset_eV": null, "reflectance_percent": {"450 nm": 54, "550 nm": 55, "633 nm": 49, "650 nm": 49}, "permittivity_at_633_nm": {"ε1": 11, "ε2": 20}, "dip_in_reflectance": {"wavelength_nm": 630, "reflectance_percent": 49}, "interband_ε2": {"0.5 eV": 34, "0.75 eV": 43, "1 eV": 29, "1.25 eV": 28, "1.5 eV": 26, "2 eV": 21, "3 eV": 17, "5 eV": 8.8}, "colour_CIELAB": {"L*": 78, "a*": -3, "b*": 0, "C*": 3}, "sunlight_absorbed_by_an_opaque_piece_percent": 46, "daylight_through_a_10_nm_film_percent": 18, "width_of_hyperbolic_range_eV": null, "absorption_of_a_small_sphere_in_water_um2_per_um3": {"400 to 700 nm": 11, "700 to 1350 nm": 3.7}, "mean_interband_ε2_from_800_to_2500_nm": 33}, "ground_state": {"method": "r²SCAN", "program": "dft", "energy_above_hull_meV_per_atom": 140, "magnetic_order": "antiferromagnetic"}, "notes_on_the_results": {"notes": ["The free electrons' plasma energy is 1.59 eV (1.7 at 42° from a, 1.7 at 36° from b and 1.3 at 55° from a). The plasmon is given for light polarised in the direction in which the crystal conducts best. That polarisation's ε₁ first rises through zero at 0.19 eV, but with an ε₂ of 50 that is too damped to count as a plasmon. The lowest zero that is sharp, or has little loss, is the plasmon at 15.16 eV.", "Up to 8 eV, the mean ε₂ of the transitions between bands has local peaks of 46 at 0.8 eV, 27 at 2.2 eV, 16 at 4.2 eV and 10 at 6.7 eV. For light polarised in the direction in which the crystal conducts best, the ε₂ of the transitions between bands is already over 1 at 0.3 eV, the lowest energy that is looked at, so no onset is given. A clear window, in which it stays under 1 just above the plasmon, is looked for only where the plasmon lies under 5 eV.", "At 633 nm, depending on the polarisation, the reflectance runs from 47 to 52%, a contrast of 5 points.", "Between 0.5 and 5 eV, a small sphere of it in water absorbs with its most prominent peak at 3.76 eV, where its cross-section for each volume is 28 μm² per μm³ and ε is 2.3 + 11i for the polarisation that absorbs most. By 5 eV that cross-section has risen further, to 61. The sphere's plasmon needs ε₁ near −3.5 and a small ε₂.", "From 2.63 eV to 3.31 eV, ε₁ is negative for one polarisation and positive for another, and that is the widest of several such stretches. But to count as hyperbolic it has to be larger in size than ε₂ in both, and no such range is 0.05 eV wide. Within that stretch it comes nearest at 2.71 eV, where ε is −1.3 + 20i at 55° from a and 1.4 + 21i at 45° from c.", "The order of its spins splits polarisations that the structure makes alike, so its contrast between polarisations and any hyperbolic range may owe something to that order, and aren't given as values.", "The remaining notes are on the crystal's structure and ground state.", "In its magnetic order, a distortion strains the crystal by up to 2.4%, which is averaged out in the structure that is given."]}, "run_times": {"this_property": ["r²SCAN single point with independent-particle optics (10 atoms, 9×9×9 k-mesh, 145 bands, k·p interpolation between the k-points, spin-polarised): 61 s on 16 vCPUs (AMD EPYC)."]}}